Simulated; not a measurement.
{"formula": "Cu3NbTeSe3", "space_group": "R3m", "property": "elastic stiffness", "method": {"name": "r²SCAN, from the stresses under strains of about 1% with the atoms relaxed, at 0 K", "program": "dft", "known_error": "In our tests of r²SCAN on semiconductors and insulators without moments, the bulk modulus was typically 6% from the measured one (167 crystals), and the shear modulus 4%, mostly too high (57)."}, "notes": ["The constants are the independent ones, in Voigt's notation, with x along a and y in the plane of a and b.", "The first three moduli are a polycrystal's, as Hill's means of Reuss's and Voigt's bounds, and they give the sound speeds and the Debye temperature. The hydrostatic bulk modulus is a single crystal's, in the limit of zero pressure. The minimum conductivity is Cahill's estimate of what vibrations alone would carry in the same solid fully disordered, at high temperature, and isn't the crystal's.", "An elastically stable crystal can still have unstable vibrations.", "The values leave out spin–orbit coupling.", "The remaining notes are on the crystal's structure and ground state.", "r²SCAN puts Cu's and Ag's filled d levels too high, so such a compound's gap is typically 0.6 to 1.1 eV too narrow, and can close."], "structure": {"cell": {"a": 8.19, "c": 9.767}, "sites": [["Cu", "9b", 0.165, 0.835, 0], ["Nb", "3a", 0, 0, 0.1674], ["Te", "3a", 0, 0, 0.4388], ["Se", "9b", 0.1711, 0.8289, 0.7498]], "relaxed_in": "r²SCAN", "starting_structure": "a calculated one from the Open Quantum Materials Database"}, "values": {"bulk_modulus_GPa": 37.8, "shear_modulus_GPa": 24.9, "young_modulus_GPa": 61.2, "poisson_ratio": 0.23, "elastically_stable": true, "elastic_constants_GPa": {"C11": 66.9, "C12": 18.9, "C13": 25.0, "C33": 69.4, "C44": 28.7, "C14": 3.4}, "density_g_per_cm3": 5.69, "hydrostatic_bulk_modulus_GPa": 37.8, "bulk_modulus_bounds_GPa": [37.8, 37.8], "shear_modulus_bounds_GPa": [24.5, 25.2], "universal_anisotropy_index": 0.14, "bulk_over_shear_modulus": 1.52, "young_moduli_along_x_y_z_GPa": [55.6, 55.6, 54.8], "linear_compressibilities_along_x_y_z_per_TPa": [9.44, 9.44, 7.61], "longitudinal_sound_speed_km_per_s": 3.53, "transverse_sound_speed_km_per_s": 2.09, "mean_sound_speed_km_per_s": 2.32, "debye_temperature_K": 240, "minimum_lattice_thermal_conductivity_W_per_m_K": 0.52}, "ground_state": {"method": "r²SCAN", "program": "dft", "energy_above_hull_meV_per_atom": 0, "magnetic_order": "none"}, "run_times": {"this_property": ["r²SCAN relaxation in a fixed cell for the elastic constants, 4 runs (8 atoms, 108 k-points, 5 steps): 16 to 18 s each on 16 vCPUs (AMD EPYC), summing to 69 s.", "r²SCAN relaxation in a fixed cell for the elastic constants (8 atoms, 108 k-points, 4 steps): 31 s on 4 vCPUs (AMD EPYC).", "Together these used 20 vCPU-minutes."]}}